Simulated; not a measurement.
{"formula": "Cs2NaWCl6", "space_group": "Fm-3m", "property": "magnetic ground state among collinear orders", "method": {"name": "r²SCAN+U+rVV10 (U = 3 eV on W)", "program": "dft", "known_error": "On oxides and halides with a U in our tests, it told rightly whether a magnet has a net moment or is an antiferromagnet in 158 of 184, missed measured ordered moments by 0.3 μB on average, and gave an order to 10 of 11 that really have none. Its competing phases and elements may have used any of our builds. Put on one zero, their energies agreed within 0.13 meV per atom in nine of ten, but about one magnetic run in fifty ended in another state."}, "notes": ["The moments are spins alone, and a site's is that within a sphere whose radius is about 0.4 of its atom's shortest bond. That holds only a third to three quarters of a 4d or 5d ion's spin.", "The values with spin–orbit coupling rest on a further run, with no atom moved and the spins started along c. All the others leave it out.", "The magnetic orders were compared without spin–orbit coupling, which is strong on W, and can change which is lowest."], "caution": "Some of these results are doubtful; see the notes after them.", "structure": {"cell": {"a": 10.364}, "sites": [["Cs", "8c", 0.25, 0.25, 0.25], ["Na", "4a", 0, 0, 0], ["W", "4b", 0.5, 0.5, 0.5], ["Cl", "24e", 0.2619, 0, 0]], "relaxed_in": "r²SCAN+U+rVV10 (U = 3 eV on W)", "starting_structure": "a calculated one from the Open Quantum Materials Database"}, "values": {"magnetic_order": "antiferromagnetic", "kind_of_order_is_decided_in_this_method": true, "net_moment_μB_per_formula_unit": 0.0, "site_moments_μB": {"W": [1.91, -1.91]}, "with_spin_orbit": {"sizes_of_spin_moments_μB": {"W": 1.89}}, "without_it_on_the_same_k_points": {"sizes_of_spin_moments_μB": {"W": 1.91}}, "list_of_orders": [{"order": "the ground state's order (spins opposed in 2/3 of the W–W pairs at 7.33 Å)", "energy_meV_per_magnetic_atom": -3.0}, {"order": "spins opposed in half of the W–W pairs at 7.33 Å", "energy_meV_per_magnetic_atom": -2.2}, {"order": "parallel spins", "energy_meV_per_magnetic_atom": 0}, {"order": "no moments", "energy_meV_per_magnetic_atom": 3339}]}, "ground_state": {"method": "r²SCAN+U+rVV10", "program": "dft", "energy_above_hull_meV_per_atom": 0}, "notes_on_the_results": {"notes": ["By their coarse meshes of k-points, the list's energies can be several meV off.", "Spins are opposed in 2/3 of the W–W pairs at 7.33 Å and in none at 10.36 Å. The spins form alternating (100) layers, 5.2 Å apart. With its spins parallel, the net moment is 3.00 μB per formula unit, which counts the spin outside the spheres too.", "This is the lowest state found from four collinear starts. The list's distances and energies, per W, are from rougher runs with fewer k-points, on the structure relaxed from parallel spins. With the full k-points, and relaxed only where that promised a gain, this state lies 3.0 meV per W below parallel spins. Relaxing this order promised next to no gain, so its structure is the one to which the parallel start relaxed. In the list, the state at +3339 is a metal.", "The gap in r²SCAN+U+rVV10 may be too narrow, but a U on Mo or W can also open a gap in a crystal that is really a metal."]}}